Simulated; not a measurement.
{"material": "amorphous SiO₂/largely crystalline HfO₂ with an oxide layer of 75% Pb and 25% Sm", "family": "dipole layers between amorphous silica and largely crystalline hafnia", "design": {"dopant": "Pb", "codopant": "Sm", "share": 25}, "added_cations_1e14_per_cm2": {"Pb": 5.44, "Sm": 1.81}, "method": "Learned potentials made this structure. NEP89 quenched the two films, and PET-MAD relaxed them, and then, with every mass set to 25 u, melted the middle of the stack at 5000 K, held it at 3200 K for 4.5 ps, cooled it to 1400 K in 9 ps and then to 100 K, and relaxed it. r²SCAN in our DFT code at 500 eV (PAW, Γ point, dipole correction) then relaxed it for up to 12 steps, towards 0.12 eV/Å. Atoms tagged 0 stayed where the potentials put them, and those tagged 2 moved as one body. The undoped stacks' and crystalline oxides' values were calculated beforehand in our DFT code, with the same PAW files. A threshold shift is the vacuum step of a blank, which is the same stack with a layer of HfO₂, less this stack's. The learned potential is poor for open 4f shells, so it melted Y in place of Sm, and only the DFT relaxation tells the two apart. There Sm is trivalent, with its 4f electrons held in the core, so their levels are left out of the gap.", "check_against_measurements": "This method missed its check: for six elements, differences between mean shifts were 0.32 V off, where 0.25 was allowed and predicting no change gives 0.44. That supports a large change's direction, and not its size. The other quantities are unchecked. No measured shift was compared for Pb. No measured shift was compared for Sm.", "limits": "There is no silicon channel, gate metal or fixed charge, and the layer was put at the interface by hand. The potentials have no explicit long-range electrostatics. PET-MAD's energies favour large dipoles more than r²SCAN's do, so it probably exaggerates differences between layers. The slab's free faces can set its gap. The melt's height is fixed by an assumed volume for each oxide, which the added thickness mostly repeats.", "note": "This is one small glass. Its step scatters from glass to glass by 0.6 to 1.2 V, depending on the layer, so only the mean of many is a prediction. A state's shares are as our DFT code divides it among the atoms, and another division would give other shares.", "caution": "Some of these results are doubtful; see the notes after them.", "zero_of_the_shifts": "The blank only adds HfO₂ to HfO₂, which should shift nothing, yet its vacuum step lies 0.26 ± 0.05 V from that of the stack with no layer, for an unknown cause. So the zero of these shifts is unsure by about that much, and those from the blank were mostly more negative than the measured ones.", "threshold_shift_of_all_cells_V": {"mean": -0.701, "standard_error": 0.072, "cells": 126, "mean_from_the_stack_with_no_layer": -0.436}, "r2SCAN": {"vacuum_step_hafnia_less_silica_eV": -1.47, "slab_gap_eV": 2.886, "highest_filled_state_shares": {"O": 0.95, "Si": 0.04, "Hf": 0.0, "Pb": 0.0, "Sm": 0.01}, "lowest_empty_state_shares": {"O": 0.4, "Si": 0.01, "Hf": 0.08, "Pb": 0.51, "Sm": 0.0}, "threshold_shift_V": 0.502, "largest_force_left_eV_per_angstrom": 0.08, "dopants": {"Pb": {"effective_coordination_number": 4.19, "oxygen_bond_angstrom": 2.44, "share_of_its_oxygens_on_Si": 0.16, "share_of_its_oxygens_on_Hf": 0.89}, "Sm": {"effective_coordination_number": 5.32, "oxygen_bond_angstrom": 2.313, "share_of_its_oxygens_on_Si": 0.67, "share_of_its_oxygens_on_Hf": 0.33}}, "Si_O_Si_bridges": 42, "oxygens_on_one_Si": 12, "O_O_bonds": 0}, "structure_from_the_learned_potentials": {"cell_angstrom": [10.5, 10.5, 30.0], "elements": "O O O Si O O Si O O Si Si Si O O Si Si O Si O Si O Si Si Si O O Si O Si O O O Si Si O O Si O O Si O O Si O O O O O O O O O O Si O Si Si O O Si O O O O O O O O Si O O O O Hf Hf O O O O O O O O Hf Hf O O Hf O O O Hf O O O O Hf Hf O O O O Hf O Hf O O O Hf O Hf Hf O O O O O Hf Hf Hf O O O Hf Hf O O Hf O Hf O O O Hf O Hf O O O O Hf O Hf O O Pb Pb O Pb O Sm Pb O O O O O O Sm Pb Pb", "tags": "01101111001111000100001000001101110101111011110100001100111001111000101021211221222121121211111111222211122221221211122112212211122222112112221111111111111111111", "positions_angstrom": [[9.99, 1.163, 5.544], [6.644, 0.78, 11.191], [8.256, 9.003, 16.243], [6.334, 0.602, 7.334], [10.307, 8.181, 9.488], [7.86, 5.342, 12.555], [8.34, 3.89, 11.954], [0.409, 9.452, 11.859], [8.33, 4.993, 8.036], [7.31, 4.896, 9.3], [10.444, 1.588, 9.384], [4.316, 8.71, 9.949], [8.432, 9.521, 10.668], [0.65, 2.453, 10.59], [10.016, 8.405, 7.924], [2.273, 7.023, 7.154], [2.165, 5.665, 6.256], [7.741, 6.7, 11.653], [5.89, 4.426, 8.62], [10.462, 2.546, 6.333], [2.137, 4.033, 8.325], [7.879, 7.685, 6.11], [3.924, 3.86, 11.717], [8.198, 4.75, 6.42], [9.816, 9.944, 7.424], [5.176, 10.099, 6.782], [4.969, 8.501, 7.004], [7.59, 0.715, 6.315], [6.11, 1.996, 12.11], [7.184, 6.305, 10.163], [8.616, 7.689, 7.548], [5.051, 2.79, 11.182], [0.954, 3.847, 11.651], [9.829, 8.713, 10.948], [2.608, 6.528, 8.679], [7.928, 3.876, 10.379], [9.007, 10.452, 6.098], [2.503, 3.009, 11.872], [3.659, 4.892, 10.462], [7.755, 0.349, 10.096], [2.826, 0.46, 13.457], [3.49, 7.952, 6.559], [5.184, 8.046, 12.777], [9.207, 7.374, 11.702], [8.867, 1.456, 9.797], [5.336, 1.572, 13.47], [8.546, 9.016, 5.347], [9.884, 3.677, 12.246], [6.987, 0.029, 8.699], [0.841, 7.789, 7.203], [8.214, 6.169, 5.577], [1.482, 3.083, 5.972], [4.47, 7.211, 13.909], [4.391, 0.351, 13.947], [6.249, 7.796, 6.266], [5.566, 3.624, 7.221], [2.364, 5.125, 9.513], [6.754, 7.643, 12.549], [0.799, 0.257, 9.473], [2.477, 4.132, 6.74], [10.492, 2.224, 7.916], [7.399, 2.802, 12.679], [4.588, 7.839, 11.239], [3.525, 10.019, 10.124], [4.528, 4.517, 13.033], [5.664, 2.043, 7.534], [4.088, 3.887, 6.593], [4.992, 8.235, 8.592], [9.881, 2.836, 16.515], [6.736, 4.058, 6.173], [1.074, 5.012, 10.472], [9.41, 3.754, 5.99], [3.524, 0.407, 22.639], [7.394, 0.396, 20.179], [2.111, 5.664, 23.124], [2.093, 0.544, 19.055], [4.301, 5.873, 19.5], [8.732, 2.165, 24.604], [8.734, 9.161, 24.605], [9.167, 5.591, 19.125], [0.996, 0.414, 22.839], [6.247, 3.916, 22.839], [0.674, 9.165, 24.651], [9.027, 10.454, 17.308], [10.028, 0.414, 24.231], [8.97, 1.542, 16.127], [1.371, 4.83, 13.002], [2.112, 9.164, 23.125], [7.197, 0.207, 18.212], [8.733, 5.666, 24.606], [5.673, 4.489, 17.06], [1.65, 2.721, 19.156], [7.724, 2.187, 21.026], [7.398, 3.612, 18.865], [7.532, 5.556, 21.059], [0.343, 9.521, 17.41], [3.768, 5.029, 17.706], [8.655, 3.92, 20.426], [8.775, 7.408, 22.647], [3.482, 9.162, 24.597], [8.776, 0.41, 22.648], [0.673, 2.165, 24.652], [3.387, 7.44, 20.38], [0.179, 3.822, 20.155], [1.469, 4.782, 14.898], [6.248, 0.416, 22.839], [3.522, 3.911, 22.641], [0.994, 3.914, 22.836], [4.775, 7.414, 24.226], [0.188, 2.262, 17.828], [7.364, 9.165, 23.132], [2.11, 2.165, 23.124], [7.376, 9.053, 20.94], [5.921, 2.164, 24.652], [1.965, 5.908, 20.988], [1.739, 4.743, 18.218], [9.43, 10.473, 19.448], [4.775, 0.413, 24.225], [10.028, 3.914, 24.23], [0.709, 9.437, 19.364], [2.542, 2.174, 20.95], [0.997, 7.413, 22.838], [6.248, 7.416, 22.841], [0.695, 5.9, 19.477], [4.775, 3.914, 24.225], [5.922, 5.664, 24.653], [0.542, 3.084, 15.381], [7.576, 5.218, 17.591], [9.036, 4.211, 16.631], [7.362, 2.165, 23.131], [3.48, 2.162, 24.595], [3.482, 5.665, 24.596], [0.675, 5.663, 24.651], [10.027, 7.413, 24.23], [4.446, 9.027, 19.888], [8.22, 7.293, 20.3], [3.524, 7.41, 22.64], [5.37, 1.112, 20.02], [2.119, 9.198, 20.985], [8.772, 3.912, 22.648], [7.363, 5.665, 23.133], [5.922, 9.166, 24.652], [3.568, 0.28, 20.476], [10.142, 7.76, 19.998], [4.262, 0.394, 15.578], [5.64, 2.036, 17.549], [8.912, 7.378, 14.832], [7.148, 6.33, 15.842], [2.006, 0.835, 15.572], [1.953, 7.576, 18.823], [1.868, 0.52, 11.274], [4.797, 3.663, 20.659], [5.111, 9.59, 13.224], [0.84, 6.497, 15.661], [4.106, 6.753, 16.717], [3.246, 4.468, 15.691], [7.193, 7.083, 18.577], [3.602, 3.033, 18.476], [5.155, 5.424, 14.848], [2.304, 8.014, 16.323], [6.088, 8.374, 17.086]]}, "structure_after_r2SCAN": {"cell_angstrom": [10.5, 10.5, 30.0], "elements": "O O O Si O O Si O O Si Si Si O O Si Si O Si O Si O Si Si Si O O Si O Si O O O Si Si O O Si O O Si O O Si O O O O O O O O O O Si O Si Si O O Si O O O O O O O O Si O O O O Hf Hf O O O O O O O O Hf Hf O O Hf O O O Hf O O O O Hf Hf O O O O Hf O Hf O O O Hf O Hf Hf O O O O O Hf Hf Hf O O O Hf Hf O O Hf O Hf O O O Hf O Hf O O O O Hf O Hf O O Pb Pb O Pb O Sm Pb O O O O O O Sm Pb Pb", "tags": "01101111001111000100001000001101110101111011110100001100111001111000101021211221222121121211111111222211122221221211122112212211122222112112221111111111111111111", "positions_angstrom": [[9.99, 1.163, 5.544], [6.731, 0.663, 11.234], [8.448, 8.386, 16.001], [6.334, 0.602, 7.334], [10.339, 8.131, 9.476], [7.87, 5.281, 12.521], [8.302, 3.818, 11.911], [0.394, 9.388, 11.873], [8.33, 4.993, 8.036], [7.31, 4.896, 9.3], [10.457, 1.556, 9.368], [4.289, 8.56, 9.97], [8.446, 9.419, 10.603], [0.665, 2.454, 10.54], [10.016, 8.405, 7.924], [2.273, 7.023, 7.154], [2.165, 5.665, 6.256], [7.771, 6.651, 11.631], [5.89, 4.426, 8.62], [10.462, 2.546, 6.333], [2.137, 4.033, 8.325], [7.879, 7.685, 6.11], [3.964, 3.709, 11.523], [8.198, 4.75, 6.42], [9.816, 9.944, 7.424], [5.176, 10.099, 6.782], [4.969, 8.501, 7.004], [7.59, 0.715, 6.315], [6.094, 1.873, 12.068], [7.212, 6.295, 10.144], [8.616, 7.689, 7.548], [5.001, 2.522, 11.06], [0.948, 3.767, 11.643], [9.847, 8.646, 10.935], [2.608, 6.528, 8.679], [7.88, 3.822, 10.347], [9.007, 10.452, 6.098], [2.531, 2.955, 11.811], [3.711, 4.771, 10.314], [7.789, 0.277, 10.081], [2.884, 0.284, 13.518], [3.49, 7.952, 6.559], [5.194, 7.872, 12.735], [9.246, 7.294, 11.691], [8.896, 1.4, 9.822], [5.348, 1.433, 13.442], [8.546, 9.016, 5.347], [9.839, 3.58, 12.177], [6.987, 0.029, 8.699], [0.841, 7.789, 7.203], [8.214, 6.169, 5.577], [1.482, 3.083, 5.972], [4.58, 7.041, 13.936], [4.463, 0.155, 13.893], [6.249, 7.796, 6.266], [5.566, 3.624, 7.221], [2.365, 5.114, 9.502], [6.773, 7.56, 12.509], [0.804, 0.224, 9.45], [2.477, 4.132, 6.74], [10.492, 2.224, 7.916], [7.312, 2.782, 12.654], [4.559, 7.622, 11.212], [3.532, 9.876, 10.178], [4.69, 4.421, 12.723], [5.664, 2.043, 7.534], [4.088, 3.887, 6.593], [4.992, 8.235, 8.592], [9.986, 2.124, 16.221], [6.736, 4.058, 6.173], [1.139, 5.019, 10.554], [9.41, 3.754, 5.99], [3.638, -0.387, 22.288], [7.52, -0.376, 19.893], [2.226, 4.87, 22.773], [2.231, -0.218, 18.696], [4.413, 5.048, 19.255], [8.847, 1.371, 24.252], [8.849, 8.367, 24.254], [9.315, 4.864, 18.821], [1.111, -0.38, 22.488], [6.362, 3.121, 22.488], [0.789, 8.371, 24.3], [9.195, 9.853, 17.05], [10.143, -0.381, 23.88], [8.949, 0.94, 15.834], [1.287, 4.553, 13.127], [2.227, 8.37, 22.773], [7.342, -0.521, 17.928], [8.848, 4.871, 24.255], [5.865, 3.853, 16.769], [1.788, 1.942, 18.825], [7.837, 1.434, 20.682], [7.656, 2.846, 18.466], [7.655, 4.764, 20.707], [0.473, 8.84, 17.098], [3.946, 4.28, 17.407], [8.808, 3.146, 20.075], [8.89, 6.614, 22.295], [3.597, 8.368, 24.246], [8.891, -0.385, 22.297], [0.788, 1.371, 24.301], [3.507, 6.659, 20.048], [0.325, 3.051, 19.78], [1.481, 4.162, 14.972], [6.363, -0.378, 22.487], [3.637, 3.117, 22.29], [1.109, 3.12, 22.485], [4.89, 6.62, 23.875], [0.211, 1.426, 17.545], [7.478, 8.371, 22.78], [2.225, 1.371, 22.772], [7.493, 8.266, 20.617], [6.036, 1.37, 24.301], [2.043, 5.141, 20.626], [1.874, 3.946, 17.824], [9.571, 9.725, 19.183], [4.89, -0.381, 23.873], [10.143, 3.119, 23.879], [0.827, 8.673, 19.039], [2.65, 1.396, 20.599], [1.112, 6.619, 22.487], [6.364, 6.621, 22.49], [0.844, 5.157, 19.072], [4.89, 3.12, 23.874], [6.037, 4.87, 24.302], [0.745, 2.271, 15.168], [7.777, 4.545, 17.281], [9.358, 3.61, 16.305], [7.477, 1.371, 22.78], [3.595, 1.368, 24.243], [3.597, 4.871, 24.244], [0.79, 4.869, 24.299], [10.142, 6.619, 23.879], [4.559, 8.237, 19.521], [8.371, 6.524, 19.999], [3.639, 6.616, 22.288], [5.494, 0.31, 19.753], [2.246, 8.429, 20.651], [8.888, 3.118, 22.297], [7.478, 4.871, 22.782], [6.037, 8.372, 24.301], [3.697, -0.51, 20.126], [10.279, 7.007, 19.656], [4.491, 0.031, 15.516], [5.872, 1.324, 17.107], [9.299, 6.776, 14.678], [7.473, 5.707, 15.602], [2.127, 0.229, 15.672], [2.095, 6.831, 18.503], [1.913, 0.477, 11.31], [4.966, 2.83, 20.294], [5.102, 9.44, 13.051], [0.972, 5.901, 15.774], [4.291, 6.097, 16.571], [3.369, 3.915, 15.407], [7.325, 6.362, 18.29], [3.749, 2.255, 18.124], [5.381, 5.049, 14.632], [2.575, 7.404, 16.064], [6.306, 7.785, 16.838]]}, "notes_on_the_results": {"known_limit": "Where our DFT code holds a lanthanide's 4f shell in the core, it uses pslibrary's PAW files with an added f projector. That projector was set by agreement with VASP, so a repeat in VASP isn't wholly independent. "}, "run_times": ["melt and quench of 2 cells with the learned potential PET-MAD, 64 runs (161 atoms): 2,015 to 6,331 s each on 4 vCPUs (AMD EPYC, Intel Xeon).", "r²SCAN relaxation in our DFT code, 127 runs (161 atoms): 126 to 974 s each on 16 vCPUs (AMD EPYC, Intel Xeon).", "HSE06 single point in our DFT code, 4 runs (161 atoms): 677 to 1,255 s each on 16 vCPUs (AMD EPYC, Intel Xeon)."]}